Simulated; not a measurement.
{"step": "N• + H₂ → N–H + H", "site": "a dangling bond on N, backed by two Si", "place": "4.1 Å into the amorphous Si₃N₄ from interface 2, Si(001) under Si₃N₄", "stack": "Si₃N₄ on Si(001)", "series": ["the step X• + H₂ → X–H + H (X is the site's own atom), at the dangling bonds in a stack of Si₃N₄ on Si(001)"], "model": "The clean cell has 253 atoms and is 11.5 × 11.5 Å in the plane. It repeats 19 Å of Si and 10 Å of amorphous Si₃N₄, with no vacuum. In the plane the Si has r²SCAN's lattice constant (a = 5.444 Å). The film is one small network of about 2.9 g/cm³, which stands in for the glass. 12% of its atoms are H, which its band edges and permittivity leave out. The channel's atoms with one, two and three bonds to N number 1, 6 and 2 at interface 1, and 2, 5 and 3 at interface 2. The cell has one twofold N atom and one fourfold N atom. The cell is one of 48 networks that were annealed by switching bonds under a model of springs, with 18 H atoms on chosen sorts of site. The learned potential PET-MAD relaxed the lowest, and r²SCAN chose among eight for a low energy, a clean gap, a small field in the channel and a usual density. The cell was aged until 47 anneals and pushes with PET-MAD proposed nothing that r²SCAN put 0.01 eV lower. r²SCAN then relaxed its atoms and its period. A real interface has many local structures, and this is only one.", "method": "Plane-wave PAW DFT in our DFT code, with waves that fade out about a cutoff of 510 eV and end at 561, the one k-point (¼, ¼, ¼) and 0.01 eV of Gaussian smearing. A model of springs sketched routes for this step, with its possible partners and the sides from which they meet. PET-MAD and another learned potential followed those, and proposed 3 routes. The meta-GGA r²SCAN took a single point at each one's top, and relaxed the ends of each, with all atoms free in a fixed lattice. It ran a climbing-image nudged elastic band of five inner images on 1 of them. The values in the screened hybrid HSE06, the double range-separated hybrid HISS, the long-range corrected hybrid LC-ωPBE, r²SCAN+rVV10 and the GGA RPBE are single points on r²SCAN's structures. The periodic images of each stage's fitted dipole are removed by this study's own model of layered dielectrics. Every functional's start, top and end were solved with a search for lower electronic states. This is one step at one site of one model, and another mechanism can be lower. The energies have no vibrations, tunnelling or temperature.", "known_errors": "Against 10 measured activation energies of H₂'s reaction with dangling bonds and of the H's loss, with zero-point terms, HSE06 was 0.35 eV off on average (16% of their size). That missed our marks, but beat predicting no change between like cases. The others' mean misses were: HISS 0.36 eV (17%), r²SCAN 0.39 eV (18%). At the Si and Ge of a channel, its barriers counted from H₂ in the gas were on average 0.33 eV too low (21%), and its energies to free an H atom 0.48 eV too high (18%). Some of the measured barriers count from H₂ dissolved in the oxide, which could move that first error by 0.1 eV (6%) either way. Those are all in Si, SiGe, SiC or SiO₂, and no other material's, passivant's or step's energy was checked. In 162 cases drawn at random, a wider search from another seed found a top over 0.1 eV lower in r²SCAN for 11, by up to 1.05 eV (65% of its barrier). In 124 cases, VASP's r²SCAN barrier on the same structures differed by 0.01 eV on average (0.9%).", "notes": ["In r²SCAN the start reacted as it relaxed, so it was relaxed again with N137–H254 held apart, at about a learned potential's distance. It is no minimum, and energies that count from it depend on that distance.", "In r²SCAN the start's H₂ is stretched, so it is bound to the site and not free.", "In r²SCAN the H that is given off ends bonded to Si168, and not as a free atom.", "In r²SCAN the program warned that the band's barrier is doubtful.", "In r²SCAN no point of the path is higher than its start, which stands for the top.", "The hybrids' values are single points on r²SCAN's path.", "In HSE06, HISS, r²SCAN, r²SCAN+rVV10 and RPBE throughout the step a carrier stays in the stack's own bands, or on atoms further from the site, so the reacting atoms have another charge than the cell's, and the energies have no correction.", "In LC-ωPBE the start has spin or a change of bonds elsewhere in the stack. Its energy then depends on this thin cell, so no barrier or reaction energy uses it.", "In LC-ωPBE the top has spin or a change of bonds elsewhere in the stack. Its energy then depends on this thin cell, so no barrier or reaction energy uses it.", "In LC-ωPBE the end has spin or a change of bonds elsewhere in the stack. Its energy then depends on this thin cell, so no barrier or reaction energy uses it."], "conventions": "The reaction energy is the end's less the start's. Each is this route's own local minimum, with the reactants or the products side by side, and their lowest form can lie well under it. Atoms keep their numbers in the clean stack, but for added ones and the site's own H, which follow those, and z runs across the layers. Each near atom is given in one periodic image, so a bond may cross the cell's edge. An IAO charge is an atom's charge in our DFT code's intrinsic atomic orbitals.", "bonds_in_r²SCAN": {"broken": ["H254–H255"], "formed": ["N137–H254", "Si168–H255"]}, "barrier_eV": {"HSE06": 0.0, "HISS": 0.0, "r²SCAN": 0.0, "r²SCAN+rVV10": 0.0, "RPBE": 0.0}, "reverse_barrier_eV": {"HSE06": 0.89, "HISS": 0.91, "r²SCAN": 0.82, "r²SCAN+rVV10": 0.82, "RPBE": 0.82}, "reaction_energy_eV": {"HSE06": -0.89, "HISS": -0.91, "r²SCAN": -0.82, "r²SCAN+rVV10": -0.82, "RPBE": -0.82}, "agreement_of_the_functionals": {"spread_of_the_barrier": "0.00 eV, where HSE06's barrier is 0.00 eV", "all_give_the_reaction_energy_one_sign": true}, "paths": {"r²SCAN": {"distance_along_it_angstrom": [0.0, 0.23, 0.44, 0.67, 0.88, 1.13, 1.33], "uncorrected_energy_eV": [0.0, -0.04, -0.17, -0.54, -0.74, -0.81, -0.82], "lengths_angstrom": {"N137–H254": [1.71, 1.51, 1.3, 1.1, 1.04, 1.02, 1.02], "Si168–H255": [2.07, 1.97, 1.83, 1.67, 1.57, 1.55, 1.55], "H254–H255": [0.79, 0.85, 1.0, 1.23, 1.41, 1.52, 1.54]}}}, "hydrogen's_vibrations_in_r²SCAN": {"moving_atoms_with_all_others_held": ["H254", "H255"], "harmonic_modes_per_cm": {"start": [498, 677, 847, 990, 1060, 3507], "top": [498, 677, 847, 990, 1060, 3507], "end": [510, 1067, 1133, 1190, 1821, 3208]}, "zero_point_energy_to_add_eV": {"barrier": {"H": 0.0, "D": 0.0}, "reverse_barrier": {"H": -0.084, "D": -0.059}, "reaction_energy": {"H": 0.084, "D": 0.059}}}, "electrons_in_HSE06": {"gap of Si, eV": 1.13, "start": {"iao_charges": {"H254": 0.14, "H255": -0.14, "N137": -1.15}, "hirshfeld_spins": {"N247": 0.06, "Si16": 0.05, "Si17": 0.04, "Si7": 0.03}}, "top": {"iao_charges": {"H254": 0.14, "H255": -0.14, "N137": -1.15}, "hirshfeld_spins": {"N247": 0.06, "Si16": 0.05, "Si17": 0.04, "Si7": 0.03}}, "end": {"iao_charges": {"H254": 0.31, "H255": -0.3, "N137": -1.02}, "hirshfeld_spins": {"Si16": 0.03, "N247": 0.03, "Si17": 0.02, "Si9": 0.02}}}, "ends_in_r²SCAN": {"start": [{"atom": "H254", "bonds_angstrom": {"H255": 0.787}}, {"atom": "H255", "bonds_angstrom": {"H254": 0.787}}, {"atom": "N137", "bonds_angstrom": {"Si156": 1.622, "Si180": 1.639}, "bond_angles_degrees": [118.6]}], "end": [{"atom": "H254", "bonds_angstrom": {"N137": 1.019}}, {"atom": "H255", "bonds_angstrom": {"Si168": 1.55}}, {"atom": "N137", "bonds_angstrom": {"H254": 1.019, "Si156": 1.665, "Si180": 1.697}, "bond_angles_degrees": [115.8, 119.9, 121.6]}]}, "near_atoms_in_r²SCAN_angstrom": {"start": {"H255": [0.0, 0.0, 0.0], "H254": [0.7, 0.35, 0.13], "Si168": [0.59, -1.14, -1.63], "N216": [-1.48, 1.82, -0.37], "Si179": [-2.28, 0.68, 0.72], "N137": [2.23, 1.07, 0.36], "N240": [1.73, -1.73, -0.52], "N226": [0.27, 0.42, -2.47], "N250": [-0.87, -1.93, -1.38], "N221": [-0.39, -2.18, 1.34], "Si172": [1.33, -1.93, 1.12], "N210": [1.28, -0.65, 2.24], "Si123": [-0.37, -0.95, 2.49], "N202": [-1.54, 0.24, 2.25], "Si178": [-1.54, -2.26, 0.15], "N215": [-2.64, -0.85, -0.05], "Si153": [-1.09, 1.51, -2.07], "Si156": [2.0, 2.67, 0.21], "Si180": [3.64, 0.53, 1.0], "N197": [3.98, -1.15, 0.65], "N249": [3.7, 0.64, 2.77], "N204": [3.27, 3.42, -0.63], "N232": [5.11, 1.26, 0.2]}, "top, those over 0.1 Å from the start": {}, "end, those over 0.1 Å from the start": {"H255": [0.15, -0.12, -0.27], "H254": [1.44, 0.51, 0.28], "Si168": [0.55, -0.99, -1.49], "N226": [0.24, 0.5, -2.54], "N250": [-0.87, -2.0, -1.46]}}, "run_times": ["r²SCAN relaxation in our DFT code (253 atoms): 48 s on 16 vCPUs (AMD EPYC).", "r²SCAN single point with a search for lower states in our DFT code, 3 runs (253 to 254 atoms): 81 to 294 s each on 16 vCPUs (AMD EPYC, Intel Xeon).", "sketches of the reaction's routes from a model of springs: 3 s on 2 vCPUs (Intel Xeon).", "searches for saddles and their ends with a learned potential, and not DFT (254 atoms): 36 s on one shared H100.", "r²SCAN single point in our DFT code, 3 runs (254 atoms): 97 to 205 s each on 16 vCPUs (Intel Xeon, Intel Xeon 6975P-C).", "r²SCAN relaxation of a reaction's end in our DFT code, 8 runs (252 to 254 atoms): 179 to 591 s each on 16 vCPUs (AMD EPYC, AMD EPYC 9755, Intel Xeon, Intel Xeon 6975P-C).", "search of the reaction's routes with the learned potential PET-MAD (254 atoms): 946 s on 16 vCPUs (AMD EPYC).", "r²SCAN elastic band in our DFT code (254 atoms): 2,900 s on 16 vCPUs (Intel Xeon Platinum 8259CL).", "r²SCAN single point with a search for lower states in our DFT code (252 atoms): 15 s on one H100.", "HSE06 single point with a search for lower states in our DFT code, 2 runs (254 atoms): 659 to 895 s each on 32 vCPUs (Intel Xeon).", "HSE06 single point with a search for lower states in our DFT code (253 atoms): 26 s on one H200.", "HSE06 single point with a search for lower states in our DFT code (252 atoms): 46 s on one H100.", "HISS single point with a search for lower states in our DFT code, 2 runs (254 atoms): 671 to 1,710 s each on 32 vCPUs (Intel Xeon).", "HISS single point with a search for lower states in our DFT code (253 atoms): 42 s on one H200.", "HISS single point with a search for lower states in our DFT code (252 atoms): 111 s on one H100.", "RPBE single point with a search for lower states in our DFT code, 4 runs (252 to 254 atoms): 102 to 329 s each on 16 vCPUs (AMD EPYC, Intel Xeon).", "r²SCAN+rVV10 single point with a search for lower states in our DFT code, 4 runs (252 to 254 atoms): 123 to 153 s each on 16 vCPUs (AMD EPYC).", "LC-ωPBE single point with a search for lower states in our DFT code, 3 runs (252 to 254 atoms): 3,343 to 9,360 s each on 32 vCPUs (Intel Xeon).", "LC-ωPBE single point with a search for lower states in our DFT code (253 atoms): 60 s on one H200.", "r²SCAN displacements of hydrogen in our DFT code, 2 runs (254 atoms): 392 to 575 s each on 16 vCPUs (AMD EPYC)."]}